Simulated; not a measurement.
{"formula": "Rb5CuO2(CO3)", "space_group": "Pmm2", "property": "effective masses", "method": {"name": "r²SCAN without spin–orbit coupling or phonons, as the bare bands' conductivity masses, averaged over each edge's carriers at 300 K", "program": "The DFT code and BoltzTraP2 26.3.1"}, "notes": ["A carrier's mass is the harmonic mean over directions.", "The distance to the next band is the least at one k-point, among the states within 0.1 eV of the edge.", "Coordinates of k are in the reciprocal axes of the conventional cell.", "The remaining notes are on the crystal's structure and ground state.", "r²SCAN binds monovalent Cu in oxides too weakly against divalent Cu and the metal, by about 0.1 eV for each Cu atom in our test against measurement. So it makes Cu₂O unstable against CuO and Cu, though the real one is stable.", "r²SCAN puts Cu's and Ag's filled d levels too high, so such a compound's gap is typically 0.8 to 1.5 eV too narrow, and can close."], "caution": "Some of these results are doubtful; see the notes after them.", "values": {"electron_mass_mₑ": 0.85, "electron_masses_by_direction_mₑ": {"along b": 0.59, "along a": 0.91, "along c": 1.4}, "electron_density_of_states_mass_mₑ": 0.87, "effective_density_of_conduction_states_at_300_K_per_cm3": 2e+19, "conduction_bottom_at": "Γ", "distance_to_the_next_conduction_band_eV": 1.11, "hole_mass_mₑ": 3.3, "hole_masses_by_direction_mₑ": {"along a": 1.2, "along c": 37, "along b": 50}, "hole_density_of_states_mass_mₑ": 6.4, "effective_density_of_valence_states_at_300_K_per_cm3": 4e+20, "valence_top_at": "zone-boundary point k = (0, 0.5, 0)", "distance_to_the_next_valence_band_eV": 0.05}, "structure": {"cell": {"a": 5.439, "b": 9.228, "c": 5.639}, "sites": [["Rb", "1a", 0, 0, 0], ["Rb", "2g", 0, 0.2685, 0.4732], ["Rb", "2h", 0.5, 0.2718, 0.9656], ["Cu", "1b", 0, 0.5, 0.9722], ["C", "1c", 0.5, 0, 0.5178], ["O", "1c", 0.5, 0, 0.7475], ["O", "2g", 0, 0.3063, 0.9729], ["O", "2h", 0.5, 0.1219, 0.404]], "relaxed_in": "r²SCAN", "starting_structure": "a calculated one, made by putting other elements into a structure from the Materials Project or the Crystallography Open Database and relaxing it with the learned potential PET-OMat"}, "ground_state": {"method": "r²SCAN", "program": "dft", "energy_above_hull_meV_per_atom": 42, "magnetic_order": "none"}, "notes_on_the_results": {"notes": ["The gap of these bands, 1.06 eV, is well under HSE06's with spin–orbit coupling, 2.19, so their edges may be other states than the real ones, or have other shapes."], "on_the_method": {"known_error": "We have no test on bands as narrow as its holes', whose masses depend strongly on the functional, and whose real carriers often hop as small polarons."}}, "run_times": {"this_property": ["r²SCAN single point with band energies (12 atoms, 36 k-points, bands at 48 k-points): 20 s on 4 vCPUs (Intel Xeon).", "r²SCAN single point with band energies, 4 runs (12 atoms, 36 k-points): from 12 s (bands at 131 k-points) to 30 s (bands at 320 k-points) on 16 vCPUs (Intel Xeon), summing to 75 s.", "BoltzTraP2, band interpolation and Boltzmann transport (12 atoms, 3 bands, 333 irreducible k-points): 5 s on 4 vCPUs (AMD EPYC).", "Together these used 22 vCPU-minutes."]}}